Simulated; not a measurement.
{"formula": "TiSn9O20", "space_group": "C2/m", "property": "pair of antisites", "of": {"defect": "Sn and Ti on each other's sites", "charge": 0}, "method": {"name": "r²SCAN supercell, relaxed in a fixed cell", "program": "dft", "known_error": "It wasn't checked against measurement; in our tests larger cells changed it by up to 0.52 eV, and may change it by more where the two atoms aren't neighbours or leave their sites."}, "notes": ["Two nearby atoms of unlike elements, from among Sn and Ti, were exchanged in a supercell of 90 atoms that repeats every 10.0 Å, and all atoms were relaxed in the fixed cell.", "Only the neutral defect was calculated, though in a crystal with a gap a charged one may cost less.", "An element's sites are numbered in the order in which the structure lists them.", "The values leave out spin–orbit coupling.", "The remaining notes are on the crystal's structure and ground state.", "The gap in r²SCAN is typically 20 to 30% too narrow, by our tests."], "structure": {"cell": {"a": 14.379, "b": 6.705, "c": 7.425, "beta": 92.48}, "sites": [["Ti", "2a", 0, 0, 0], ["Sn", "2c", 0, 0, 0.5], ["Sn", "4i", 0.1976, 0, 0.1988], ["Sn", "4i", 0.1994, 0, 0.7015], ["Sn", "4i", 0.3992, 0, 0.4013], ["Sn", "4i", 0.4012, 0, 0.9022], ["O", "4g", 0, 0.2987, 0], ["O", "4i", 0.0565, 0, 0.2469], ["O", "4i", 0.1329, 0, 0.9428], ["O", "4i", 0.2599, 0, 0.4554], ["O", "4i", 0.338, 0, 0.1451], ["O", "4i", 0.4618, 0, 0.6567], ["O", "8j", 0.1009, 0.1946, 0.5952], ["O", "8j", 0.1999, 0.3056, 0.1976]], "relaxed_in": "r²SCAN", "starting_structure": "a calculated one from the Materials Project"}, "values": {"energy_to_exchange_two_nearby_atoms_eV": -0.01}, "ground_state": {"method": "r²SCAN", "program": "dft", "energy_above_hull_meV_per_atom": 11, "magnetic_order": "none"}, "notes_on_the_results": {"notes": ["The cheapest pair is Sn4–Ti (4.75 Å), whose exchange takes −0.01 eV. Since that is below zero, the crystal is lower with some atoms exchanged than in this order.", "The mean distance to the atoms that were nearest to each site goes from 2.06 to 1.98 Å with Ti on Sn4's site (6 O) and from 1.98 to 2.06 Å with Sn on Ti's site (6 O).", "The crystal's gap in r²SCAN is 2.21 eV, and the swap leaves no level deep in it, and no free electrons or holes.", "A learned potential (PET-OMat) gave DFT its first guesses, and found no other low minimum by pushing the atoms around this pair, leaving aside any in which it goes back. Also relaxed: Sn1–Ti (3.71 Å), at the same energy; Sn5–Ti (3.70 Å), 0.01 eV higher; Sn3–Ti (3.70 Å), 0.02 eV higher; Sn2–Ti (3.14 Å), 0.03 eV higher."]}, "run_times": {"this_property": ["The learned potential PET-OMat, relaxations of a supercell with an antisite pair (90 atoms, 5 defect positions): 58 s on 16 vCPUs (AMD EPYC).", "r²SCAN relaxation in a fixed cell, 6 runs (90 atoms, 8 k-points): from 23 s (5 steps) to 34 s (4 steps) on 16 vCPUs (AMD EPYC), summing to 3.0 min.", "r²SCAN single point, 16 runs: from 14 s (30 atoms, 81 k-points) to 82 s (90 atoms, 3×3×3 k-mesh) on 16 vCPUs (AMD EPYC), summing to 14 min.", "r²SCAN single point (30 atoms, 24 k-points): 19 s on 4 vCPUs (AMD EPYC).", "Together these used 4.9 vCPU-hours.", "Its runs, timed or not, include those on the perfect crystal."]}}